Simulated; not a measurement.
{"formula": "MnB2", "space_group": "P6_3/mmc", "property": "magnetocrystalline anisotropy and orbital moments", "method": {"name": "r²SCAN with spin–orbit coupling, in the projected form, by second variation, summed by tetrahedra", "program": "dft", "known_error": "On 20 ferromagnetic metals in our tests, given their measured structures and orders, it had the measured easy direction for 16 and the anisotropy constant within a factor of two for 10, but another order can reverse its sign. r²SCAN has no unique form for spins that can tilt. On 60 random magnets with small cells, in the DFT code but with smearing, older PAW data and coarser k-meshes, the spin–orbit part in its multicollinear form, which we trust less, differed from the projected form's by a median of 21%, and had the other sign for 6. In the projected form, second variation came within 10% of self-consistent runs for 56 of the 58 of those that had both."}, "notes": ["The anisotropy is for 0 K, and includes the dipolar energy. We haven't tested the orbital moments against measurements."], "caution": "The crystal's structure or ground state is in some doubt; see the notes after the results.", "structure": {"cell": {"a": 2.771, "c": 6.917}, "sites": [["Mn", "2c", "1/3", "2/3", 0.25], ["B", "4f", "1/3", "2/3", 0.5518]], "relaxed_in": "r²SCAN", "starting_structure": "a calculated one from the Alexandria database"}, "values": {"anisotropy_constant_MJ_per_m3": -0.17, "anisotropy_energy_meV_per_magnetic_atom": -0.024, "easy_plane_at_right_angles_to": "c", "direction_is_clear_of_the_k_point_error": true, "orbital_moments_μB": {"spins along c": {"Mn": 0.007}, "spins along [120]": {"Mn": 0.002}}}, "ground_state": {"method": "r²SCAN", "program": "dft", "energy_above_hull_meV_per_atom": 107, "magnetic_order": "antiferromagnetic"}, "notes_on_the_results": {"notes": ["In the calculated order, spins are opposed in 2/3 of the Mn–Mn pairs at 2.77 Å and in 2/3 at 3.81 Å. The real crystal's pattern can be another.", "Spin–orbit coupling is added to the collinear state by second variation. In r²SCAN the spin moments within atomic spheres are Mn ±0.61 μB.", "The spins lie in the plane at right angles to c. Along c they cost 0.0244 meV per magnetic atom more, so K = −0.170 MJ/m³, to within about 0.001 from the k-points and how they are summed. The order has less symmetry than the crystal, and this is for the domain whose spins are reversed by the shortest step along [110] and kept by that along a.", "In meV per magnetic atom, the energy along [120] less that along c is made of −0.0280 from spin–orbit coupling in second variation with smearing, −0.0002 from removing the smearing and +0.0037 from the dipolar fields between the atoms (without a sample's shape). Half the change in each element's spin–orbit energy is Mn −0.0279, B −0.0001. That splits what two elements cause together equally between them, and would add up to the first part if second order were exact.", "Orbital moments are means over a site's atoms, projected on orthogonalised (Löwdin) atomic orbitals, in second variation, and positive where parallel to the atom's spin.", "The dipolar part is summed over the spin density of the run without spin–orbit coupling. It leaves out each atom's field on itself, taking an atom to be all the points that lie nearest to it. With touching spheres as the atoms, it would be +0.0027 meV per magnetic atom, in place of +0.0037.", "In its projected form, r²SCAN sees the spin density only along the direction that is being tested, so a tilt of the spins away from that direction has no exchange field.", "The finest k-mesh has 4,000 points. The directions' energies are summed on it by tetrahedra, which have no smearing but converge more slowly with the k-mesh. The density, the spin and orbital moments and the elements' shares have a Gaussian smearing of 0.1 eV. The PAW data and the cutoff, of 528 eV, are the defaults of the DFT code.", "The remaining notes are on the crystal's structure and ground state.", "Another structure of this formula, a measured one (COD 9015638) in space group P6/mmm, lies 104 meV per atom below the crystal.", "DFT often gives a metal weak moments that the real one lacks, so this one's may not be real.", "In its magnetic order, a distortion strains the crystal by up to 0.6%, which is averaged out in the structure that is given."]}, "run_times": {"this_property": ["r²SCAN single point (12 atoms, 500 k-points, spin-polarised): 14 s on 4 vCPUs (Intel Xeon).", "NumPy and SciPy, dipolar sum over the spin density: 4 s on 4 vCPUs (Intel Xeon).", "r²SCAN single point with force-theorem magnetic anisotropy, continued from the converged state (12 atoms, 500 k-points, 4,000-point k-mesh for the non-self-consistent bands, spin-polarised): 3.0 min on 4 vCPUs (Intel Xeon).", "Together these used 13 vCPU-minutes."]}}